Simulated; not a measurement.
{"formula": "Li3FeO4", "space_group": "P2/c", "property": "magnetic ordering temperature, exchange couplings and magnons", "method": {"name": "r²SCAN+U (U = 2.5 eV on Fe) fit to collinear orders' energies, with a classical Monte Carlo", "program": "The DFT code and UppASD 6.0.2", "known_error": "On oxides and fluorides with a U it was mostly too low, and came within a quarter of the measured ordering temperature for 7 of 9 in our first test but only 1 of 11 in a second, where it gave 0.1 to 2 times the measured one, and it was far too high for a ferromagnetic iodide."}, "notes": ["These values belong to the calculated collinear order, which may well not be the real one, and another order would have others.", "The couplings are from the energies of collinear orders, with the relaxed crystal held. 21 runs were made, in cells of up to 32 atoms. The k-meshes have 36 to 72 points.", "The model leaves out anisotropy, which can hold a collinear order against a small gain.", "The Curie–Weiss temperature is much rougher than an ordering temperature, and can have the wrong sign where couplings compete.", "A coupling's neighbours are the number of such pairs that an atom of its first site has, on average.", "With the same couplings, quantum spins S would have mean-field and Curie–Weiss temperatures (S + 1)/S times as large as these classical ones.", "With a U the couplings and magnons may still be too strong. Classical spins order too low, which can hide that in the temperature.", "The remaining notes are on the crystal's structure and ground state.", "In our tests on oxides, the gap in r²SCAN with a U missed measured ones by 0.5 eV on average, and was about as often too wide as too narrow.", "r²SCAN+U can choose the wrong magnetic order, or give one to a crystal that really has none."], "caution": "Some of these results are doubtful; see the notes after them.", "values": {"neel_temperature_K": null, "mean_field_temperature_K": null, "curie_weiss_temperature_K": -97, "model_keeps_the_order": false, "magnon_bandwidth_meV": null, "mean_spins_with_what_they_induce_μB": {"Fe": 3.0}, "chief_couplings": [{"pair": "Fe–Fe", "distance_Å": 2.92, "neighbours": 2, "spins": "opposed", "J_meV": -9.6}, {"pair": "Fe–Fe", "distance_Å": 4.79, "neighbours": 2, "spins": "opposed", "J_meV": -1.5}, {"pair": "Fe–Fe", "distance_Å": 4.88, "neighbours": 2, "spins": "parallel", "J_meV": -0.6}, {"pair": "Fe–Fe", "distance_Å": 5.0, "neighbours": 2, "spins": "opposed", "J_meV": -0.14}, {"pair": "Fe–Fe", "distance_Å": 5.65, "neighbours": 2, "spins": "parallel", "J_meV": -0.34}, {"pair": "Fe–Fe", "distance_Å": 5.72, "neighbours": 2, "spins": "parallel", "J_meV": -0.35}]}, "structure": {"cell": {"a": 4.996, "b": 5.715, "c": 4.882, "beta": 110.26}, "sites": [["Li", "2e", 0, 0.1182, 0.25], ["Li", "2e", 0, 0.6318, 0.25], ["Li", "2f", 0.5, 0.8816, 0.25], ["Fe", "2f", 0.5, 0.3605, 0.25], ["O", "4g", 0.2625, 0.1486, 0.0284], ["O", "4g", 0.2833, 0.3921, 0.4916]], "relaxed_in": "r²SCAN+U (U = 2.5 eV on Fe)", "starting_structure": "a calculated one from the Open Quantum Materials Database"}, "ground_state": {"method": "r²SCAN+U", "program": "dft", "energy_above_hull_meV_per_atom": 0, "magnetic_order": "antiferromagnetic"}, "notes_on_the_results": {"notes": ["They are fitted to E = −Σ J e·e over pairs of unit vectors, so a positive J favours parallel spins. There are 7 couplings, out to 5.7 Å, which take in those of longer bonds. Of the couplings, 1 is too small to tell from none, and taken as none. The fit misses the energies by 0.12 meV per spin, where those energies span 23 meV per spin.", "All of one atom's couplings add up to: Fe +19.9 meV. In such a sum each counts as positive where it favours this order. In the model, parallel spins lie 23 meV per spin above this order, with the structure held.", "Cooled in UppASD, the model ends in another collinear order, 0.39 meV per spin below this order. That gain is 3.8% of the cooled state's energy. In that state the Fe–Fe pairs at 5.00 Å that are opposed in this order have a mean cosine of +1.00, and the Fe–Fe pairs at 5.65 Å that are parallel in this order have a mean cosine of −1.00.", "In a classical Monte Carlo (UppASD) the cooled state orders at 31 K, against 80 K in mean field. Since that state isn't the collinear order that was calculated, neither of its temperatures is given as a value."]}, "run_times": {"this_property": ["r²SCAN+U single point, 2 runs (16 atoms, 72 k-points, spin-polarised): 18 to 27 s each on 4 vCPUs (Intel Xeon).", "r²SCAN+U single point, 19 runs (32 atoms, spin-polarised): from 6 s to 21 s (both of those: 36 k-points) on 16 vCPUs, summing to 4.1 min.", "UppASD, classical Heisenberg Monte Carlo temperature scan with the model's ground state (2 spins and 12 couplings per cell, supercells of some thousands of spins): 21 s on 16 vCPUs (AMD EPYC).", "Together these used 75 vCPU-minutes."]}}